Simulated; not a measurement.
{"material": "amorphous Hf₆₀Al₄₀ oxynitride with 41% N", "nominal_atomic_percent": {"Al": 16.04, "Hf": 24.06, "N": 24.56, "O": 35.34}, "how_its_cells_were_made": "The learned potential PET-MAD-S 1.6 cooled 6 melts of about 99 atoms (starting temperature 3900 to 4300 K) at 85 to 280 K/ps, with its pressure corrected to DFT's, to 45% of their starting temperature, and then to 300 K in a few ps. VASP, in r²SCAN+rVV10 without spin, then relaxed each glass's atoms and volume at 0 K. Springs kept the hot anions from pairing. So fast a quench leaves more disorder than a real glass has, and the composition may really crystallise or unmix.", "cells": 6, "density": {"method": "The volume that VASP's r²SCAN+rVV10 gave after the learned potential's quench.", "known_error": "It was 4% from the measured density (root mean square) in 45 oxide glasses and dense films.", "g_per_cm3": 7.72}, "thermal_conductivity": {"method": "Calculated by the harmonic theory of Allen and Feldman, in r²SCAN+rVV10 without spin, by our plane-wave PAW DFT code. That relaxed each cell's atoms again at its volume, to 0.003 eV/Å, and found its force constants by perturbation theory, at 500 eV and Γ. They were interpolated to 4×4×4 wavevectors, with the long-ranged forces of the Born charges. A mode's diffusivity sums its couplings to the others by the heat flux, and we gave that sum's delta function a Gaussian's standard deviation of 1.3 meV, which is four spacings of the lower half of the modes. The modes have Bose–Einstein statistics, and the structure is frozen at every temperature. Anharmonicity, the long free paths of sound waves, any electrons' heat and a film's interfaces are left out.", "known_error": "It usually reads low, and it failed its check on films. For about 55 bulk oxide glasses at room temperature, it gave a median 0.8 of the measured value, and 0.65 to 1.1 for eight in ten. About a quarter of those were measured as diffusivities, which we multiplied by our own heat capacities. For 19 oxide and nitride films the median was 0.8 too, but that range was 0.5 to 1.6, and it predicted the changes between one laboratory's films no better than assuming none. In–Zn and In–Ga–Zn oxides read 0.45 to 0.75, and no oxide of Hf or Zr could be checked. Other temperatures are nearly unchecked, and the cold values can be much lower still, as Si₃N₄'s was at 100 K.", "numerical_tests": "In tests on three to fourteen oxide cells each, other k-points, a higher cutoff or HSE06 moved the value at 300 K by under 2%. Twice the atoms moved Al₂O₃'s by 2%, and SiO₂'s by −1 ± 8%. VASP's force constants, with our own sum, agreed within 3% in two cells.", "cautions": ["Some of these results are doubtful; see the notes after them."], "at_300_k_w_per_m_k": 0.779, "its_standard_error_over_the_cells": 0.01, "by_cell_at_300_k_w_per_m_k": {"1": 0.785, "2": 0.801, "3": 0.793, "4": 0.805, "5": 0.746, "6": 0.745}, "thermal_diffusivity_at_300_k_mm2_per_s": 0.32, "by_temperature_w_per_m_k": {"100 K": 0.349, "150 K": 0.496, "200 K": 0.616, "250 K": 0.709, "300 K": 0.779, "400 K": 0.87, "500 K": 0.923, "600 K": 0.955}, "notes_on_the_results": {"cautions": ["In cell 4, some interpolated modes away from Γ are imaginary, and are left out."]}}, "minimum_thermal_conductivity": {"method": "Cahill and Pohl's formula, for comparison, with the speeds of sound from Voigt's averages of VASP's r²SCAN+rVV10 elastic constants. For those a learned potential proposed how the ions follow a strain.", "known_error": "For about 75 oxides and nitrides, the value at 300 K was a median 1.0 times the measured one, and 0.7 to 1.6 for eight in ten. Such cells' Young's moduli average about a fifth under the measured ones, so the speeds are probably a tenth low.", "longitudinal_and_transverse_speeds_km_per_s": [5.42, 2.9], "at_300_k_w_per_m_k": 1.0, "at_high_temperature_w_per_m_k": 1.2}, "thermodynamics": {"method": "Our harmonic sums over the same r²SCAN+rVV10 modes of our DFT code, at constant volume.", "known_error": "They weren't checked against measurements. They leave out anharmonicity, expansion, the glass transition and the configurational entropy.", "heat_capacity_j_per_g_k": {"100 K": 0.122, "150 K": 0.186, "200 K": 0.24, "250 K": 0.283, "300 K": 0.316, "400 K": 0.359, "500 K": 0.385, "600 K": 0.401}, "vibrational_entropy_at_300_k_j_per_k_and_mole_of_atoms": 17.9, "zero_point_energy_mev_per_atom": 76.6}, "vibrations": {"method": "Our sums over the same harmonic r²SCAN+rVV10 modes and Allen–Feldman diffusivities of our DFT code, with the cells pooled. A participation ratio is 1 where all atoms share a mode's energy equally.", "known_error": "They weren't checked against measurements. In four cells of various glasses, VASP's wavenumbers agreed within about 5 cm⁻¹ (root mean square). So small a cell describes the lowest band poorly, and overstates a localised mode's participation ratio.", "columns": ["per cent of the modes", "their mean diffusivity in mm²/s", "per cent of the conductivity at 300 K", "their mean participation ratio at Γ", "per cent of the infrared intensity at Γ, by the Born charges of every cell"], "by_wavenumber_per_cm": {"0 to 50": [1.2, 1.006, 5.2, 0.13, 0.1], "50 to 100": [6.9, 0.471, 14.1, 0.19, 0.6], "100 to 150": [9.2, 0.336, 13.1, 0.21, 1.1], "150 to 200": [7.5, 0.287, 8.9, 0.28, 2.2], "200 to 250": [6.7, 0.269, 7.2, 0.33, 4.4], "250 to 300": [6.3, 0.277, 6.6, 0.35, 6.3], "300 to 350": [6.6, 0.296, 7.0, 0.36, 7.4], "350 to 400": [6.7, 0.31, 7.0, 0.35, 9.0], "400 to 450": [6.2, 0.317, 6.2, 0.34, 8.2], "450 to 500": [6.3, 0.295, 5.4, 0.32, 10.2], "500 to 550": [6.2, 0.283, 4.7, 0.32, 11.9], "550 to 600": [5.7, 0.277, 3.8, 0.29, 9.2], "600 to 650": [5.0, 0.272, 3.0, 0.28, 8.6], "650 to 700": [4.7, 0.278, 2.5, 0.27, 7.3], "700 to 750": [4.2, 0.277, 2.0, 0.26, 3.9], "750 to 800": [4.3, 0.242, 1.6, 0.22, 3.7], "800 to 850": [3.4, 0.217, 1.0, 0.16, 3.2], "850 to 900": [2.1, 0.147, 0.4, 0.1, 1.9], "900 to 950": [0.6, 0.078, 0.0, 0.03, 0.7], "950 to 1000": [0.2, 0.039, 0.0, 0.02, 0.2]}}, "dielectric_response": {"method": "Perturbation theory in r²SCAN+rVV10 by our DFT code, on a shifted 2×2×2 mesh, with the ions' part from the harmonic modes at Γ. One soft mode can dominate that part in a cell, so these are medians over every cell.", "known_error": "These weren't themselves checked against measurements. In 356 oxide cells both constants were a median 2% above those of a method in VASP, whose static constant erred by about 25% against measured oxides. That one was 1.6 to 1.8 times too high for five of nine films with much La or Zr, and only 0.4 to 0.6 of the four highest measured constants, those of Nb₂O₅, SrTa₂O₆, LaLuO₃ and a bismuth borate.", "electronic_dielectric_constant": 4.86, "static_dielectric_constant": 18.4, "mean_born_charges_e": {"Al": 2.89, "Hf": 4.65, "N": -2.96, "O": -2.42}}, "notes_on_the_results": {"remarks": ["1 of the 6 melts showed Bragg peaks at first, and ended amorphous only when cooled again, faster."]}, "run_times": ["r²SCAN+rVV10 relaxation, perturbation theory with a field and Allen–Feldman sums in our DFT code, 6 runs (97 to 102 atoms): 475 to 741 s each on 16 vCPUs (AMD EPYC)."]}